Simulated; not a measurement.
{"formula": "CaMg2Zn9", "space_group": "R-3m", "property": "phonon-limited electrical resistivity", "method": {"name": "Harmonic phonons and their coupling to the electrons by linear response in r²SCAN, without spin–orbit coupling, and then the Boltzmann equation, whose result our own script scales to the converged plasma energy", "program": "dft", "known_error": "In our tests it gave 0.35 to 1.6 times the measured resistivities of 37 compounds, and typically 0.85 times."}, "notes": ["The mesh of phonons stands for a supercell 15 Å wide. The electrons' smearing of 0.4 eV, with which the phonons were calculated, can hide a weak charge-density wave. For the sums over the Fermi surface, the phonons and their coupling were interpolated onto a much denser mesh.", "The resistivity that is given without an axis is the inverse of the conductivity's mean over directions, the mean free path is a mean too, and the plasma energy a root mean square.", "In our tests on 20 superconductors, λ in r²SCAN was typically 1.5 times the value inferred from experiment."], "structure": {"cell": {"a": 5.225, "c": 25.062}, "sites": [["Ca", "3a", 0, 0, 0], ["Mg", "6c", 0, 0, 0.1422], ["Zn", "3b", 0, 0, 0.5], ["Zn", "6c", 0, 0, 0.3335], ["Zn", "18h", 0.1646, 0.8354, 0.2485]], "relaxed_in": "r²SCAN", "starting_structure": "a calculated one from the Alexandria database"}, "values": {"resistivity_300K_microohm_cm": 15, "resistivity_by_axis_300K_microohm_cm": {"a": 15, "c": 14}, "resistivity_rise_300K_percent_per_K": 0.36, "resistivity_77K_microohm_cm": 2.5, "resistivity_of_8nm_wire_along_best_of_three_axes_300K_microohm_cm": 31, "current_weighted_mean_free_path_300K_nm": 11, "drude_lifetime_300K_fs": 12, "electronic_thermal_conductivity_by_wiedemann_franz_300K_W_per_m_K": 49, "plasma_energy_eV": 5.2, "plasma_energy_by_axis_eV": {"a": 5.1, "c": 5.3}, "root_mean_square_fermi_speed_1e6_m_per_s": 0.79, "states_of_both_spins_at_fermi_level_per_eV_per_atom": 0.27, "electron_phonon_coupling_lambda": 0.36, "transport_electron_phonon_coupling": 0.35, "phonon_energy_below_which_half_of_the_transport_coupling_lies_meV": 15, "phonon_energy_below_which_half_of_the_resistivity_at_77K_lies_meV": 13}, "ground_state": {"method": "r²SCAN", "program": "dft", "energy_above_hull_meV_per_atom": 0, "magnetic_order": "none"}, "notes_on_the_results": {"notes": ["In μΩ cm, the resistivity is 1207 times the transport coupling, λ_tr, over the square of the plasma energy in eV, times 0.96 for how fully 300 K excites the phonons, and times 0.99 for the rest: the current favours the states that scatter least, and the bands change within kT of the Fermi level. The rise with temperature and the value at 77 K are by Ziman's formula, which at 77 K lay 10 to 80% above the full Boltzmann equation in our tests.", "The wire is a square one along a, the best of three directions at right angles, whose walls scatter every electron diffusely. Wires in other directions may differ: in our two tests on cubic metals, they gave up to 7% more in NiAl, and about twice as much in ReO₃.", "The mean free path isn't scaled to the converged plasma energy, and its convergence with the mesh for the Fermi surface wasn't checked. With an eighth of the points on the mesh for the Fermi surface, the resistivity comes out 1% higher, and the wire's differs by 1%. The full mesh's density of states is within 3% of the converged one. The phonons' own mesh wasn't refined. At q = (0, 0, 1.5) and q = (0.5, 0, 0.5) in the reciprocal axes of the cell that is given, where a distortion would double the primitive cell, the phonons are merely interpolated, so an instability there could be missed."]}, "run_times": {"this_property": ["r²SCAN single point, 2 runs (12 atoms): 8 s (49 k-points) and 25 s (500 k-points) on 4 vCPUs (Intel Xeon).", "r²SCAN relaxation (12 atoms, 196 k-points, 2 steps): 4 s on 16 vCPUs (AMD EPYC).", "r²SCAN DFPT electron–phonon coupling with its ground state, Boltzmann resistivity and Eliashberg equations (12 atoms, 128 k-points, 16-point q-mesh, 3,456-point fine k- and q-mesh): 28 min on 60 vCPUs (Intel Xeon).", "Together these used 28 vCPU-hours."]}}